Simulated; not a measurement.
{"formula": "CsAgMoCl6", "space_group": "P312", "property": "relaxed structure and formation energy", "method": {"name": "r²SCAN+U+rVV10 (U = 2.7 eV on Mo)", "program": "dft", "known_error": "On oxides and halides with a U in our tests, it missed measured formation enthalpies by 0.03 eV per atom and volumes by 2% on average. Its competing phases and elements may have used any of our builds. Put on one zero, their energies agreed within 0.13 meV per atom in nine of ten, but about one magnetic run in fifty ended in another state."}, "notes": ["A learned potential took the relaxation's first steps, and DFT finished it. No distortion of lower symmetry was looked for, except any that an order of spins or orbitals brings, so the crystal may be unstable against one.", "The hull is built from a list of measured and predicted phases of these elements, in the same method. Most of those were relaxed by a learned potential and then loosely by DFT, which in a few left the potential's cell as it was.", "The energies of the metals with a U, and of O₂, F₂ and Cl₂, each have a shift that is fitted to measured formation enthalpies.", "The formation energy is relative to bcc Cs, fcc Ag, Mo's fitted energy and Cl₂'s fitted energy.", "Our list of phases has no other structure of this formula, so none was compared.", "r²SCAN+U+rVV10 can choose the wrong magnetic order, or give one to a crystal that really has none."], "caution": "Some of these results are doubtful; see the notes after them.", "values": {"formation_energy_eV_per_atom": -1.237, "energy_above_hull_meV_per_atom": 92, "band_gap_eV": 0.24, "gap_is_direct": false, "least_direct_gap_eV": 0.29, "density_g_per_cm3": 3.1, "volume_Å3_per_atom": 32.7, "magnetic_order": "ferromagnetic", "kind_of_order_is_decided_in_this_method": false, "net_moment_μB_per_formula_unit": 2.0, "dimensions_of_bonding": 3, "is_polar": false, "nearest_neighbours_Å": {"Mo–Cl": 2.41, "Ag–Cl": 2.72, "Cs–Cl": 3.41}, "neighbours": {"Cs": "6 Cl at 3.41 Å", "Ag": "6 Cl at 2.72 Å [AgCl₆ octahedron, angles 76 to 96°]", "Mo": "6 Cl at 2.41 Å [MoCl₆ octahedron]", "Cl": "1 Mo at 2.41 Å, 1 Ag at 2.72 Å (Mo–Cl–Ag 98°) and 1 Cs at 3.41 Å"}, "shortest_distances_of_other_pairs_Å": {"Ag–Mo": 3.86}, "lowest_mixture_of_other_formulas": [{"formula": "CsAgCl3", "space_group": "I4/mmm", "share_of_atoms": 0.556, "formation_energy_eV_per_atom": -1.346, "structure_is_from": "the Materials Project"}, {"formula": "MoCl3", "space_group": "C2/m", "share_of_atoms": 0.444, "formation_energy_eV_per_atom": -1.308, "structure_is_from": "the Materials Project"}], "energy_above_that_mixture_meV_per_atom": 92}, "structure": {"cell": {"a": 6.689, "c": 7.595}, "sites": [["Cs", "1a", 0, 0, 0], ["Ag", "1d", "1/3", "2/3", 0.5], ["Mo", "1f", "2/3", "1/3", 0.5], ["Cl", "6l", 0.3792, 0.0354, 0.6839]], "relaxed_in": "r²SCAN+U+rVV10 (U = 2.7 eV on Mo)", "before_relaxation": {"source": "a calculated one from the Alexandria database", "space_group": "P312", "cell": {"a": 6.923, "c": 7.513}, "sites": [["Cs", "1a", 0, 0, 0], ["Ag", "1d", "1/3", "2/3", 0.5], ["Mo", "1f", "2/3", "1/3", 0.5], ["Cl", "6l", 0.3928, 0.0405, 0.6845]]}}, "notes_on_the_results": {"notes": ["Through its 6 Cl, Ag shares edges with 3 Mo. Through its 6 Cl, Mo shares edges with 3 Ag. That count leaves out Cs.", "The magnetic order is undecided, since the lowest states are too close to rank with confidence.", "Occupations of the d shells' natural orbitals, out of 1 for each spin, with U = 2.7 eV on Mo: Mo, majority 0.98 × 2, 0.42 × 2, 0.38 and minority 0.36 × 2, 0.17, 0.14 × 2.", "The electrons with a U may settle in several states, and this is the lowest that a search found in this cell.", "The band gap is indirect, from a point near k = (0.34, 0.33, 0.08) to Γ. Both edges of the gap belong to the majority spin. The least direct gap within one spin lies at Γ. Here k is in the reciprocal axes of the conventional cell.", "The gap in r²SCAN+U+rVV10 may be too narrow, but a U on Mo or W can also open a gap in a crystal that is really a metal."]}, "run_times": {"relaxation_and_ground_state": ["The learned potential PET-MAD, first guess at the structure, which DFT may not use (9 atoms): 11 s on 4 vCPUs (AMD EPYC).", "r²SCAN+U+rVV10 single point, 12 runs (9 atoms, spin-polarised): from 12 s (3×3×3 k-mesh, light settings) to 42 s (48 k-points) on 4 vCPUs (Intel Xeon), summing to 5.0 min.", "r²SCAN+U+rVV10 single point, 5 runs (spin-polarised): from 13 s to 24 s (both of those: 18 atoms, 48 k-points, light settings) on 16 vCPUs (Intel Xeon), summing to 86 s.", "r²SCAN+U+rVV10 search for the lowest filling of the orbitals, 2 runs (9 atoms, 12 k-points, spin-polarised, light settings): 17 s to 1.8 min each on 4 vCPUs (Intel Xeon).", "r²SCAN+U+rVV10 single point, 3 runs (9 atoms): from 22 s (81 k-points, light settings) to 1.9 min (48 k-points, spin-polarised) on 4 vCPUs (Intel Xeon), summing to 3.1 min.", "r²SCAN+U+rVV10 relaxation (9 atoms, 81 k-points, spin-polarised, 6 steps): 17 s on 16 vCPUs (Intel Xeon).", "r²SCAN+U+rVV10 single point with band energies, 3 runs (9 atoms, 150 k-points, spin-polarised): from 15 s (bands at 21 k-points) to 26 s (bands at 67 k-points) on 16 vCPUs (Intel Xeon), summing to 58 s.", "Together these used 85 vCPU-minutes."]}}